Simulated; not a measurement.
{"formula": "Eu3BiO7", "space_group": "P-1", "property": "magnetic ordering temperature, exchange couplings and magnons", "method": {"name": "r²SCAN+U (U = 5.4 eV on Eu) linear response, with a classical Monte Carlo", "program": "The DFT code and UppASD 6.0.2", "known_error": "Our tests had too few crystals with such spins to give its error."}, "notes": ["These values belong to the calculated collinear order, which may well not be the real one, and another order would have others.", "The spins are turned slightly, with all the electrons free to relax, and the energy is mapped on E = −Σ J e·e over pairs of unit vectors, so a positive J favours parallel spins.", "The response is on a k-mesh of 75 points, with 232 empty bands and a smearing of 0.05 eV.", "The Curie–Weiss temperature is much rougher than an ordering temperature, and can have the wrong sign where couplings compete.", "With the same couplings, quantum spins S would have mean-field and Curie–Weiss temperatures (S + 1)/S times as large as these classical ones.", "The model leaves out the spins' dipolar energy, which matters where they order at a few kelvin.", "With a U the couplings and magnons may still be too strong. Classical spins order too low, which can hide that in the temperature.", "An element's sites are numbered as they come in the structure.", "The values leave out spin–orbit coupling.", "The remaining notes are on the crystal's structure and ground state.", "r²SCAN puts Eu's filled 4f levels too high, which narrows the gap of a compound of divalent Eu or closes it, and its volume can be 5% too small. It also binds trivalent Eu too weakly, by about 0.6 eV for each Eu atom beyond its usual error, in our test against measurement.", "Beside the open 4f shell of trivalent Ce, Eu or Yb, the gap in r²SCAN usually opens at the 4f levels, and was 4 to 8 times too narrow in our tests on five oxides.", "r²SCAN can choose the wrong magnetic order, or give one to a crystal that really has none."], "caution": "Some of these results are doubtful; see the notes after them.", "values": {"curie_temperature_K": null}, "structure": {"cell": {"a": 6.562, "b": 6.619, "c": 7.792, "alpha": 89.89, "beta": 72.74, "gamma": 81.5}, "sites": [["Eu", "2i", 0.0052, 0.5347, 0.2472], ["Eu", "2i", 0.4673, 0.2667, 0.3818], ["Eu", "2i", 0.4863, 0.254, 0.8795], ["Bi", "1a", 0, 0, 0], ["Bi", "1b", 0, 0, 0.5], ["O", "2i", 0.0729, 0.2911, 0.0126], ["O", "2i", 0.0742, 0.2945, 0.4527], ["O", "2i", 0.0871, 0.8886, 0.227], ["O", "2i", 0.3325, 0.9226, 0.4511], ["O", "2i", 0.346, 0.9291, 0.8841], ["O", "2i", 0.3513, 0.4431, 0.6655], ["O", "2i", 0.3632, 0.4569, 0.1567]], "relaxed_in": "r²SCAN", "starting_structure": "a guess, made by putting other elements into another crystal's structure, and relaxing or resizing it with learned potentials"}, "ground_state": {"method": "r²SCAN", "program": "dft", "energy_above_hull_meV_per_atom": 0, "magnetic_order": "ferromagnetic"}, "notes_on_the_results": {"notes": ["None of the figures below is given as a value, since its Eu has the moment of the trivalent ion, whose real orbital moment cancels its spin, so that the real crystal may lack the model's spins on Eu.", "In this calculation it is an insulator. Its spins are Eu1 6.00, Eu2 6.00 and Eu3 6.00 μB, with what they induce around them.", "The chief couplings in meV, each with the first atom's number of such neighbours: Eu1–Eu2 +0.29 (1 at 3.63 Å), +0.04 (1 at 3.71 Å), −0.50 (1 at 4.04 Å); Eu1–Eu3 +0.26 (1 at 3.67 Å), +0.15 (1 at 3.73 Å); Eu2–Eu2 +0.02 (1 at 3.74 Å); Eu2–Eu3 +0.05 (1 at 3.77 Å), −0.12 (1 at 3.92 Å), −0.01 (1 at 3.92 Å); Eu1–Eu1 −0.25 (1 at 3.90 Å), −0.25 (1 at 3.95 Å). They are chosen by strength, number and nearness, and the strongest left out is Eu3–Eu3 +0.24 (1 at 3.86 Å).", "All of one atom's couplings add up to: Eu1 −0.39, Eu2 −0.38, Eu3 +0.54 meV. The model fades them out between 7 and 14 Å, and each sum is of the faded ones, though the chief couplings are given whole. Couplings that aren't listed change these sums markedly.", "Cooled in UppASD, the model ends in a spiral or canted state, 0.48 meV per spin below this order. In that state the Eu1–Eu1 pairs at 3.90 Å that are parallel in this order have a mean cosine of −0.90, and the Eu1–Eu2 pairs at 4.04 Å that are parallel in this order have a mean cosine of −0.97.", "In a classical Monte Carlo (UppASD) the cooled state orders at 1.4 K, against 4.3 K in mean field. That state isn't the collinear order that was calculated. Couplings from small turns may not hold so far from the calculated order, so they suggest only that turning some spins would lower it. The Curie–Weiss temperature is −0.30 K for these classical spins.", "In our tests this response put near neighbours' couplings up to about 4 meV too far in favour of the order that it started from. With couplings as weak as these, that can decide whether the order is stable, and raise its temperature and its magnons' energies and speeds.", "The remaining notes are on the crystal's structure and ground state.", "Its Eu has a moment of about 6 μB, which marks it as trivalent, or nearly so. The real trivalent ion has no moment in its ground state, since its orbital moment, which is left out here, cancels its spin. r²SCAN also puts its one empty majority-spin 4f level at or just above the Fermi level, which closes any real gap or makes it far too narrow."]}, "run_times": {"this_property": ["r²SCAN+U single point (22 atoms, 48 k-points, spin-polarised, light settings): 16 s on 16 vCPUs (Intel Xeon).", "r²SCAN+U single point with exchange couplings (22 atoms, 75 k-points, spin-polarised): 16 min on 32 vCPUs (Intel Xeon).", "UppASD, classical Heisenberg Monte Carlo temperature scan with the model's ground state (6 spins and 681 couplings per cell, supercells of some thousands of spins): 31 s on 16 vCPUs (AMD EPYC).", "Together these used 8.8 vCPU-hours."]}}